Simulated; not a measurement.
{"formula": "CsRb2Cl3", "space_group": "P-3m1", "property": "effective masses", "method": {"name": "r²SCAN+rVV10 without spin–orbit coupling or phonons, as the bare bands' conductivity masses, averaged over each edge's carriers at 300 K", "program": "The DFT code and BoltzTraP2 26.3.1", "known_error": "We have no test on bands as narrow as its holes', whose masses depend strongly on the functional, and whose real carriers often hop as small polarons, while in our tests the electrons' masses of 12 semiconductors were 8% off HSE06's."}, "notes": ["A carrier's mass is the harmonic mean over directions.", "The distance to the next band is the least at one k-point, among the states within 0.1 eV of the edge.", "The remaining notes are on the crystal's structure and ground state.", "The gap of a halide in r²SCAN+rVV10 is typically 25 to 35% too narrow, by our tests."], "structure": {"cell": {"a": 4.703, "c": 11.615}, "sites": [["Cs", "1a", 0, 0, 0], ["Rb", "2d", "1/3", "2/3", 0.3406], ["Cl", "1b", 0, 0, 0.5], ["Cl", "2d", "1/3", "2/3", 0.8186]], "relaxed_in": "r²SCAN+rVV10", "starting_structure": "a calculated one from the Open Quantum Materials Database"}, "values": {"electron_mass_mₑ": 0.43, "electron_masses_by_direction_mₑ": {"in the ab plane": 0.43, "along c": 0.44}, "electron_density_of_states_mass_mₑ": 0.42, "effective_density_of_conduction_states_at_300_K_per_cm3": 7e+18, "conduction_bottom_at": "Γ", "distance_to_the_next_conduction_band_eV": 1.22, "hole_mass_mₑ": 4.5, "hole_masses_by_direction_mₑ": {"in the ab plane": 4.4, "along c": 4.8}, "hole_density_of_states_mass_mₑ": 11, "effective_density_of_valence_states_at_300_K_per_cm3": 9.3e+20, "valence_top_at": "Γ", "distance_to_the_next_valence_band_eV": 0.0}, "ground_state": {"method": "r²SCAN+rVV10", "program": "dft", "energy_above_hull_meV_per_atom": 19, "magnetic_order": "none"}, "run_times": {"this_property": ["r²SCAN+rVV10 single point with band energies, 2 runs (6 atoms, 50 k-points): 7 s (bands at 31 k-points) and 9 s (bands at 55 k-points) on 4 vCPUs (AMD EPYC).", "r²SCAN+rVV10 single point with band energies, 4 runs (6 atoms, 50 k-points): from 4 s (bands at 175 k-points) to 13 s (bands at 320 k-points) on 16 vCPUs (AMD EPYC), summing to 34 s.", "BoltzTraP2, band interpolation and Boltzmann transport (6 atoms, 9 bands, 495 irreducible k-points): 15 s on 4 vCPUs (Intel Xeon).", "Together these used 11 vCPU-minutes."]}}